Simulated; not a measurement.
{"formula": "PaCl4", "space_group": "I4_1/amd", "property": "lattice thermal conductivity", "of": {"temperature_K": 600}, "method": {"name": "the phonons' Boltzmann equation by relaxation times, with three-phonon and isotope scattering but none by spins, and wave-like tunnelling between branches, on forces from r²SCAN+rVV10", "program": "The DFT code and phono3py 4.13, with our own scripts for the force constants", "known_error": "In our tests near 300 K, some in PBEsol, crystals that were too anharmonic for this method or had imaginary modes came out at 0.3 to 4 times the measured value."}, "notes": ["The forces are those of the antiferromagnetic state that was calculated, at 0 K. Heat that the spins carry is left out, and so is their scattering of phonons. That scattering would lower the lattice's part, above all where the spins are disordered. In our test at 300 K, MnF₂, MnO and MnTe, and NiO and Fe₂O₃ with a U, came out at 0.7 to 1.4 times their measured conductivities, but Cr₂O₃ at 3.4 times.", "Pa is taken as one isotope, and the defects that radioactive decay leaves in a real crystal, which lower its conductivity, are left out.", "Wavevectors q are in the reciprocal axes of the conventional cell.", "The vibrations are calculated without spin–orbit coupling, which can shift them with such heavy atoms.", "The remaining notes are on the crystal's structure and ground state.", "Few compounds of Pa have been made, so a missing competing phase is likelier than usual.", "A partly filled 5f shell has several states in r²SCAN, and a calculation can end in one that is up to 0.1 eV per atom above the lowest, with another gap and another ranking of the magnetic orders.", "r²SCAN puts the filled 5f levels of protactinium too high and the empty ones too low, so the real gap may be much wider than r²SCAN's, as it was by 1.5 to 2 eV in our tests of three dioxides.", "With spin–orbit coupling a gap in r²SCAN+rVV10 is usually too narrow, so it needn't be nearer the real one than the gap without.", "r²SCAN+rVV10 can choose the wrong magnetic order, or give one to a crystal that really has none."], "caution": "Some of these results are doubtful; see the notes after them.", "values": {"conductivity_W_per_m_K": null}, "structure": {"origin_choice": 2, "cell": {"a": 8.384, "c": 7.481}, "sites": [["Pa", "4a", 0, 0.75, 0.125], ["Cl", "16h", 0, 0.0619, 0.2009]], "relaxed_in": "r²SCAN+rVV10", "starting_structure": "a measured one from the Crystallography Open Database"}, "ground_state": {"method": "r²SCAN+rVV10", "program": "dft", "energy_above_hull_meV_per_atom": 0, "magnetic_order": "antiferromagnetic"}, "notes_on_the_results": {"notes": ["The conductivity isn't settled, since the fitted force constants give imaginary phonons, among them one of 3i cm⁻¹ at q = (0, 0, 2/9) (in the Brillouin zone of I4_1/amd), moving the atoms mostly perpendicular to c, with 100% of its kinetic energy on Cl, which may be the fit's error or a real instability.", "With the imaginary modes simply left out, phono3py gives 0.68 W/(m K) at 600 K, as a mean over directions, with principal values from 0.50 to 0.77. That is by relaxation times and tunnelling, and without four-phonon scattering. It may be far off, and counts as no value. In our test in DFT, five real crystals with modes of up to 110i cm⁻¹ came out at 0.3 to 1.9 times their measured conductivities.", "In its harmonic spectrum, by frozen waves, a mode at Γ or on the zone's boundary is too soft, beside the calculation's noise, to be sure of its frequency or that it's real.", "The remaining notes are on the crystal's structure and ground state.", "The ground state's moments on protactinium are the spins alone, without the orbital moments that spin–orbit coupling brings. The real moments on protactinium, and their order, may be quite different, or they may vanish."]}, "run_times": {"this_property": ["Drawing of randomly displaced supercells: 1 s on 4 vCPUs (AMD EPYC).", "r²SCAN+rVV10 single point, 86 runs (spin-polarised): from 19 s (30 atoms, 9 k-points) to 89 s (50 atoms, 12 k-points) on 16 vCPUs (AMD EPYC), summing to 54 min.", "PBEsol+U single point, 5 runs (10 atoms, spin-polarised): from 9 s (3×3×3 k-mesh, light settings) to 49 s (192 k-points) on 4 vCPUs (AMD EPYC), summing to 1.7 min.", "PBEsol+U search for the lowest filling of the orbitals, 2 runs (10 atoms, 2×2×2 k-mesh, spin-polarised, light settings): 5 to 17 s each on 4 vCPUs (AMD EPYC).", "PBEsol+U relaxation (10 atoms, 32 k-points, spin-polarised, 5 steps): 47 s on 4 vCPUs (AMD EPYC).", "PBEsol+U single point with band energies, 2 runs (10 atoms, 192 k-points, spin-polarised): 53 s (bands at 13 k-points) and 68 s (bands at 36 k-points) on 4 vCPUs (AMD EPYC).", "PBEsol+U DFPT permittivity and Born charges with their ground state (10 atoms, 32 k-points, 32-point k-mesh for the field's response in a reduced basis, 160-point k-mesh for the sum of the electric susceptibility, spin-polarised): 3.2 min on 4 vCPUs (AMD EPYC).", "phono3py, harmonic phonons, after a fit of force constants to given forces (10 atoms, 882 q-points): 19 s on 16 vCPUs (AMD EPYC).", "phono3py, phonon Boltzmann transport by relaxation times with three-phonon scattering, after a fit of force constants to given forces (10 atoms, 882 q-points): 74 s on 16 vCPUs (AMD EPYC).", "Together these used 15 vCPU-hours."]}}